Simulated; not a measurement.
{"material": "C49-TiSi₂ on CdZnTe₂(110)", "family": "semiconductors under one contact", "design": {"semiconductor": "CdZnTe2", "face": "(110)", "contact": "C49-TiSi2"}, "name": "C49-TiSi₂ on CdZnTe₂(110)", "semiconductor": "CdZnTe2", "semiconductor_face": "(110)", "contact": "C49-TiSi2", "contact_structure": "C49", "contact_space_group": "Cmcm", "spin": "none, so any magnetic order is left out", "terminating_element": null, "segregated_element": null, "method": "Periodic cells of alternating semiconductor and contact, each with two interfaces and its own orientation of the contact, which takes the strain. The learned potential PET-MAD chose each cell's endings and arrangement. Our DFT code then relaxed all but the semiconductor's middle in r²SCAN (PAW, 480 eV). A barrier joins r²SCAN's Fermi level to the bulk's HSE06 band edges through the electrostatic potential in that middle, with spin–orbit coupling in the valence edge. It and the interface energy are means of the cell's two interfaces. The interface energy is against the bulk semiconductor and the strained contact, whose strain energy is the learned potential's, at the chemical potentials given, which are in the middle of any range that is left free, and against the pure element for any added atoms. That with no reservoir has each cell at the potentials that favour it least, of those that the two crystals allow with the difference between the two mixed elements held as given. A relaxation has settled once its forces are under 0.12 eV/Å and the next step promises under 0.03 eV, or once they are under 0.35 eV/Å and two steps have gained under 0.03 eV.", "check_against_measurements": {"summary": "The calculated electron barriers were compared with 84 published values, for cleanly laid metals and a few silicides on 16 semiconductors, and their difference between two semiconductors under one contact was 0.42 eV off (root mean square), or 0.38 eV without two partly finished cases. Diamond, SiC, GaN and ZnO were then set aside, as their barriers had been 0.6 to 1.2 eV off in separate checks of changing the contact, and on the other eleven it was 0.30 eV off, against 0.58 eV for predicting none, with barriers that were 0.16 eV too low on average, and nearly 0.4 eV on ZnS, ZnTe and CdTe. The difference between two contacts on one III–V crystal was worse than predicting none, and so was that between two nitrides or other such compounds on Si or Ge. On Ge, counting a later comparison, six of the seven contacts that were calculated under 0.35 eV measure 0.49 to 0.60. The ordered alloys, InAs, GaSb, AlSb, AlP, BP, BAs, BeTe, CdSe, the polar faces of CdS, compound contacts on any of these but Si and Ge, hole barriers, interface energies and the effect of changing the face are unchecked.", "properties": {"electron barrier": {"bar": "missed, with an error in a change of 0.42 eV, against a bar of 0.40 and 1.50 for predicting no change, once two partly finished cases are counted", "least_change_taken_as_resolved": "0.45 eV"}}, "failed": {"a barrier's change between two contacts on one III–V crystal": "an error in a change of 0.22 eV, against a bar of 0.40 and 0.17 for predicting no change", "a barrier's change between two nitrides or other such compounds on Si or Ge": "an error in a change of 0.36 eV, against a bar of 0.40 and 0.26 for predicting no change"}}, "notes": ["every interface is clean and at 0 K; the search lets the outer 3 to 4 Å of each crystal mix, which for a reactive metal can take up most or all of the contact, as that may be only 11 Å thick", "the search is short and can miss the lowest arrangement, and the barriers have no image lowering or band bending", "the k-mesh is shifted to leave out the zone's centre, so states at a band's very edge aren't sampled; a negative barrier means that the Fermi level lies in the band, and its size is rough", "VASP supplied the band edges' small steps from the k-mesh to the true extrema, and the spin–orbit shift", "the two mixed elements' chemical potentials differ as the energies of formation of CdTe and ZnTe do, or as nearly as the contact allows", "CdZnTe₂ is an ordered crystal, which stands for the alloy with equal parts", "a parent compound's calculated gap is 0.2 to 0.4 eV too narrow, so this crystal's is probably narrower than the real alloy's"], "electron_barrier_eV": 0.52, "hole_barrier_eV": 0.96, "hse06_band_gap_eV": 1.48, "interface_energy_J_per_m2": 0.91, "interface_energy_with_no_reservoir_J_per_m2": 1.63, "values_are": "means over the cells", "cells_without_a_result": 0, "barrier_standard_error_eV": 0.08, "barrier_standard_error_is": "from the 0.14 eV by which such a contact's cells usually scatter", "chemical_potentials_against_the_elements_eV": {"Cd": -0.56, "Zn": -0.56, "Te": -0.56, "Ti": -0.83, "Si": -0.41}, "cells": [{"contact_face": "(010)", "contact_strains_percent": [2.7, -1.9], "area_angstrom2": 114.0, "formula": "Cd27Si89Te58Ti55Zn28", "electron_barrier_eV": 0.5, "hole_barrier_eV": 0.98, "interface_energy_J_per_m2": 0.9, "k_mesh": [4, 4, 1], "largest_force_eV_per_angstrom": 0.082, "relaxation_settled": true, "thickest_mixed_layer_angstrom": 0.0, "contact_atoms": 144, "contact_atoms_over_3.6_angstrom_from_the_semiconductors": 109, "structure_from_the_learned_potential": {"lattice_angstrom": [[8.936, 6.376, 0.0], [-8.936, 6.376, 0.0], [-4.34, 2.665, 50.312]], "species": ["Ti", "Ti", "Ti", "Ti", "Ti", "Ti", "Ti", "Ti", "Ti", "Si", "Si", "Si", "Si", "Si", "Si", "Si", "Si", "Si", "Si", "Si", "Si", "Si", "Si", "Si", "Si", "Si", "Si", "Ti", "Ti", "Ti", "Ti", "Ti", "Ti", "Ti", "Ti", "Ti", "Ti", "Cd", "Te", "Te", "Cd", "Te", "Cd", "Te", "Te", "Zn", "Zn", "Te", "Te", "Te", "Te", "Zn", "Zn", "Te", "Cd", "Te", "Cd", "Te", "Cd", "Te", "Cd", "Zn", "Te", "Zn", "Te", "Zn", "Te", "Zn", "Te", "Te", "Cd", "Te", "Cd", "Te", "Cd", "Te", "Cd", "Zn", "Te", "Zn", "Te", "Zn", "Te", "Zn", "Te", "Te", "Cd", "Te", "Cd", "Te", "Cd", "Te", "Cd", "Zn", "Te", "Zn", "Te", "Zn", "Te", "Zn", "Te", "Te", "Cd", "Te", "Cd", "Te", "Cd", "Te", "Cd", "Zn", "Te", "Zn", "Te", "Zn", "Te", "Zn", "Te", "Te", "Cd", "Te", "Cd", "Te", "Cd", "Te", "Cd", "Te", "Zn", "Zn", "Te", "Zn", "Te", "Zn", "Te", "Cd", "Cd", "Te", "Te", "Cd", "Te", "Te", "Cd", "Te", "Te", "Te", "Zn", "Zn", "Zn", "Zn", "Te", "Te", "Ti", "Ti", "Ti", "Ti", "Ti", "Ti", "Ti", "Ti", "Ti", "Si", "Si", "Si", "Si", "Si", "Si", "Si", "Si", "Si", "Si", "Si", "Si", "Si", "Si", "Si", "Si", "Si", "Ti", "Ti", "Ti", "Ti", "Ti", "Ti", "Ti", "Ti", "Ti", "Si", "Si", "Si", "Si", "Si", "Si", "Si", "Si", "Si", "Si", "Si", "Si", "Si", "Si", "Si", "Si", "Si", "Si", "Ti", "Ti", "Ti", "Ti", "Ti", "Ti", "Ti", "Ti", "Ti", "Si", "Si", "Si", "Si", "Si", "Si", "Si", "Si", "Si", "Si", "Si", "Si", "Si", "Si", "Si", "Si", "Si", "Si", "Ti", "Ti", "Ti", "Ti", "Ti", "Ti", "Ti", "Ti", "Ti", "Si", "Si", "Si", "Si", "Si", "Si", "Si", "Si", "Si", "Si", "Si", "Si", "Si", "Si", "Si", "Si", "Si", "Si"], "cartesian_positions_angstrom": [[3.244, 10.248, -19.88], [5.236, 7.389, -19.873], [-0.711, 3.17, -19.868], [-2.695, 5.993, -19.864], [-7.642, 6.685, -19.864], [0.245, 8.108, -19.864], [-1.728, 10.943, -19.857], [2.262, 5.256, -19.856], [-4.696, 8.82, -19.838], [-3.226, 3.517, -19.224], [2.724, 7.73, -19.204], [0.744, 10.582, -19.2], [7.764, 7.065, -19.184], [-0.194, 5.66, -19.141], [4.736, 4.918, -19.129], [1.741, 2.766, -19.109], [-2.241, 8.448, -19.097], [-5.144, 6.359, -19.081], [-1.731, 4.587, -17.682], [4.206, 8.814, -17.671], [-6.7, 5.253, -17.635], [6.249, 6.036, -17.606], [3.23, 3.854, -17.55], [-0.744, 9.525, -17.538], [1.299, 6.692, -17.45], [0.272, 1.73, -17.356], [-3.662, 7.418, -17.323], [-2.229, 2.115, -17.229], [1.729, 9.161, -17.223], [-0.238, 12.012, -17.145], [3.774, 6.328, -17.101], [0.741, 4.232, -17.085], [-3.237, 9.955, -17.054], [-6.161, 7.72, -17.057], [-4.189, 4.879, -17.053], [-1.169, 7.006, -17.033], [6.485, 6.65, -15.046], [3.151, 8.264, -14.923], [-3.092, 3.133, -14.881], [-5.304, 6.126, -14.86], [-1.782, 8.907, -14.789], [-0.354, 5.461, -14.763], [1.765, 2.903, -14.752], [4.412, 4.922, -14.64], [-0.21, 11.419, -14.436], [-4.568, 6.733, -12.35], [0.018, 6.442, -12.278], [2.308, 7.797, -12.258], [6.747, 7.545, -12.236], [-2.213, 7.937, -12.201], [2.069, 1.755, -12.182], [-8.787, 6.327, -12.097], [4.46, 6.244, -12.072], [-4.483, 5.024, -10.224], [-2.306, 3.214, -10.195], [-0.082, 4.958, -10.076], [2.36, 9.548, -10.02], [0.101, 11.219, -9.947], [-2.17, 9.598, -9.943], [4.462, 4.818, -9.905], [2.13, 3.284, -9.84], [-4.462, 6.33, -7.852], [2.242, 7.822, -7.816], [-8.957, 6.392, -7.78], [-2.248, 7.816, -7.787], [-0.018, 6.377, -7.803], [6.7, 7.898, -7.893], [4.496, 6.408, -7.766], [-6.703, 7.799, -7.777], [-4.468, 4.912, -5.585], [2.234, 9.564, -5.585], [0.0, 11.288, -5.585], [-2.234, 9.564, -5.585], [0.0, 4.912, -5.585], [-2.234, 3.188, -5.585], [4.468, 4.912, -5.585], [2.234, 3.188, -5.585], [-4.468, 6.376, -3.351], [2.234, 7.841, -3.351], [-8.936, 6.376, -3.351], [-2.234, 7.841, -3.351], [0.0, 6.376, -3.351], [6.702, 7.841, -3.351], [4.468, 6.376, -3.351], [-6.702, 7.841, -3.351], [-4.468, 4.912, -1.117], [2.234, 9.564, -1.117], [0.0, 11.288, -1.117], [-2.234, 9.564, -1.117], [0.0, 4.912, -1.117], [-2.234, 3.188, -1.117], [4.468, 4.912, -1.117], [2.234, 3.188, -1.117], [-4.468, 6.376, 1.117], [2.234, 7.841, 1.117], [-8.936, 6.376, 1.117], [-2.234, 7.841, 1.117], [0.0, 6.376, 1.117], [6.702, 7.841, 1.117], [4.468, 6.376, 1.117], [-6.702, 7.841, 1.117], [-4.468, 4.912, 3.351], [2.234, 9.564, 3.351], [0.0, 11.288, 3.351], [-2.234, 9.564, 3.351], [0.0, 4.912, 3.351], [-2.234, 3.188, 3.351], [4.468, 4.912, 3.351], [2.234, 3.188, 3.351], [-4.468, 6.376, 5.585], [2.234, 7.841, 5.585], [-8.936, 6.376, 5.585], [-2.234, 7.841, 5.585], [0.0, 6.376, 5.585], [6.702, 7.841, 5.585], [4.468, 6.376, 5.585], [-6.702, 7.841, 5.585], [-4.453, 4.926, 7.826], [2.223, 9.633, 7.741], [-0.032, 11.3, 7.813], [-2.216, 9.492, 7.871], [-0.004, 4.896, 7.817], [-2.238, 3.185, 7.804], [4.506, 4.89, 7.794], [2.256, 3.193, 7.816], [2.189, 7.786, 9.876], [4.483, 6.446, 9.936], [0.005, 0.076, 9.989], [-6.659, 7.833, 10.051], [-0.006, 6.308, 10.072], [6.714, 7.894, 10.069], [-4.474, 6.317, 10.108], [-2.233, 7.807, 10.174], [2.219, 9.658, 11.86], [-2.274, 9.858, 12.102], [0.04, 11.399, 12.209], [4.35, 5.107, 12.196], [2.4, 3.09, 12.33], [-4.446, 4.809, 12.321], [0.149, 4.854, 12.324], [-2.13, 3.182, 12.374], [1.721, 8.459, 14.521], [-6.389, 7.614, 14.579], [6.62, 7.769, 14.627], [0.75, 5.89, 14.762], [4.488, 6.051, 14.764], [0.428, 12.208, 14.812], [-5.826, 4.462, 14.838], [-2.987, 9.32, 14.838], [-2.534, 5.472, 15.582], [0.953, 10.055, 16.809], [2.817, 7.205, 16.856], [-3.016, 2.984, 16.915], [-5.054, 5.866, 16.942], [4.865, 4.361, 16.963], [7.802, 6.533, 16.972], [-2.142, 7.894, 16.991], [1.898, 2.233, 17.025], [-0.193, 5.098, 17.08], [2.337, 4.724, 17.14], [-1.548, 10.413, 17.354], [-7.566, 6.152, 17.415], [5.309, 6.872, 17.425], [3.44, 9.725, 17.44], [0.332, 7.56, 17.497], [-0.59, 2.634, 17.527], [-4.571, 8.267, 17.598], [-3.977, 4.457, 18.892], [1.889, 8.652, 18.946], [3.818, 5.8, 18.963], [-1.18, 6.485, 18.996], [-0.094, 11.46, 19.005], [-2.116, 1.548, 19.016], [-3.038, 9.387, 19.018], [0.942, 3.713, 19.038], [-6.085, 7.197, 19.077], [-6.536, 4.723, 19.691], [4.351, 8.307, 19.694], [6.342, 5.464, 19.699], [1.371, 6.19, 19.704], [-0.578, 8.993, 19.71], [0.385, 1.2, 19.715], [3.39, 3.332, 19.726], [-1.572, 4.016, 19.723], [-3.595, 6.894, 19.737], [-0.1, 5.105, 21.664], [-3.076, 2.98, 21.656], [2.871, 7.234, 21.657], [-2.086, 7.941, 21.666], [-5.063, 5.809, 21.663], [0.9, 10.06, 21.661], [4.866, 4.402, 21.661], [1.889, 2.266, 21.664], [7.839, 6.517, 21.657], [2.381, 4.757, 21.708], [-0.591, 2.623, 21.714], [5.354, 6.882, 21.697], [0.393, 7.587, 21.709], [-2.58, 5.46, 21.711], [3.381, 9.71, 21.7], [-1.586, 10.42, 21.704], [-4.564, 8.298, 21.725], [-7.543, 6.16, 21.708], [0.899, 3.689, 23.68], [-2.088, 1.558, 23.677], [3.873, 5.817, 23.678], [-1.09, 6.522, 23.681], [-4.071, 4.392, 23.684], [1.89, 8.648, 23.684], [-3.07, 9.362, 23.684], [-6.058, 7.224, 23.68], [-0.098, 11.478, 23.678], [1.39, 6.17, 24.311], [-1.588, 4.04, 24.306], [4.368, 8.293, 24.311], [-0.593, 9.001, 24.312], [-3.574, 6.876, 24.307], [-6.553, 4.748, 24.314], [6.354, 5.461, 24.312], [3.377, 3.334, 24.308], [0.395, 1.208, 24.31], [-0.1, 5.107, 25.854], [-3.075, 2.98, 25.856], [2.878, 7.233, 25.858], [-2.084, 7.938, 25.856], [-5.061, 5.816, 25.857], [0.894, 10.064, 25.861], [4.862, 4.4, 25.857], [1.888, 2.273, 25.854], [7.843, 6.524, 25.858], [0.395, 7.582, 26.484], [-2.578, 5.459, 26.483], [3.379, 9.712, 26.485], [-1.592, 10.417, 26.484], [-4.564, 8.296, 26.479], [-7.544, 6.171, 26.482], [5.359, 6.877, 26.485], [2.378, 4.753, 26.481], [-0.59, 2.631, 26.478], [-1.09, 6.518, 28.464], [-4.065, 4.397, 28.458], [1.89, 8.648, 28.452], [-3.076, 9.354, 28.455], [-6.054, 7.239, 28.449], [-0.1, 11.481, 28.444], [3.867, 5.818, 28.453], [0.895, 3.693, 28.462], [-2.081, 1.566, 28.445], [1.388, 6.171, 28.507], [-1.581, 4.044, 28.505], [4.373, 8.296, 28.501], [-0.594, 8.999, 28.501], [-3.572, 6.879, 28.501], [-6.548, 4.759, 28.497], [6.35, 5.46, 28.498], [3.379, 3.341, 28.496], [0.4, 1.214, 28.497]]}, "structure_relaxed_in_r2scan": {"lattice_angstrom": [[8.936, 6.376, 0.0], [-8.936, 6.376, 0.0], [-4.346, 2.652, 50.27]], "species": ["Ti", "Ti", "Ti", "Ti", "Ti", "Ti", "Ti", "Ti", "Ti", "Si", "Si", "Si", "Si", "Si", "Si", "Si", "Si", "Si", "Si", "Si", "Si", "Si", "Si", "Si", "Si", "Si", "Si", "Ti", "Ti", "Ti", "Ti", "Ti", "Ti", "Ti", "Ti", "Ti", "Ti", "Cd", "Te", "Te", "Cd", "Te", "Cd", "Te", "Te", "Zn", "Zn", "Te", "Te", "Te", "Te", "Zn", "Zn", "Te", "Cd", "Te", "Cd", "Te", "Cd", "Te", "Cd", "Zn", "Te", "Zn", "Te", "Zn", "Te", "Zn", "Te", "Te", "Cd", "Te", "Cd", "Te", "Cd", "Te", "Cd", "Zn", "Te", "Zn", "Te", "Zn", "Te", "Zn", "Te", "Te", "Cd", "Te", "Cd", "Te", "Cd", "Te", "Cd", "Zn", "Te", "Zn", "Te", "Zn", "Te", "Zn", "Te", "Te", "Cd", "Te", "Cd", "Te", "Cd", "Te", "Cd", "Zn", "Te", "Zn", "Te", "Zn", "Te", "Zn", "Te", "Te", "Cd", "Te", "Cd", "Te", "Cd", "Te", "Cd", "Te", "Zn", "Zn", "Te", "Zn", "Te", "Zn", "Te", "Cd", "Cd", "Te", "Te", "Cd", "Te", "Te", "Cd", "Te", "Te", "Te", "Zn", "Zn", "Zn", "Zn", "Te", "Te", "Ti", "Ti", "Ti", "Ti", "Ti", "Ti", "Ti", "Ti", "Ti", "Si", "Si", "Si", "Si", "Si", "Si", "Si", "Si", "Si", "Si", "Si", "Si", "Si", "Si", "Si", "Si", "Si", "Ti", "Ti", "Ti", "Ti", "Ti", "Ti", "Ti", "Ti", "Ti", "Si", "Si", "Si", "Si", "Si", "Si", "Si", "Si", "Si", "Si", "Si", "Si", "Si", "Si", "Si", "Si", "Si", "Si", "Ti", "Ti", "Ti", "Ti", "Ti", "Ti", "Ti", "Ti", "Ti", "Si", "Si", "Si", "Si", "Si", "Si", "Si", "Si", "Si", "Si", "Si", "Si", "Si", "Si", "Si", "Si", "Si", "Si", "Ti", "Ti", "Ti", "Ti", "Ti", "Ti", "Ti", "Ti", "Ti", "Si", "Si", "Si", "Si", "Si", "Si", "Si", "Si", "Si", "Si", "Si", "Si", "Si", "Si", "Si", "Si", "Si", "Si"], "cartesian_positions_angstrom": [[3.239, 10.256, -19.883], [5.246, 7.388, -19.889], [-0.716, 3.16, -19.878], [-2.697, 5.996, -19.869], [-7.652, 6.697, -19.873], [0.267, 8.119, -19.865], [-1.729, 10.951, -19.874], [2.263, 5.263, -19.874], [-4.687, 8.82, -19.845], [-3.224, 3.512, -19.229], [2.749, 7.741, -19.234], [0.746, 10.61, -19.216], [7.739, 7.052, -19.203], [-0.2, 5.65, -19.178], [4.744, 4.928, -19.167], [1.752, 2.782, -19.156], [-2.213, 8.469, -19.142], [-5.161, 6.338, -19.111], [-1.72, 4.575, -17.696], [4.205, 8.81, -17.664], [-6.694, 5.257, -17.61], [6.255, 6.026, -17.608], [3.225, 3.849, -17.604], [-0.75, 9.532, -17.569], [1.299, 6.698, -17.58], [0.277, 1.742, -17.525], [-3.664, 7.414, -17.503], [-2.228, 2.089, -17.236], [1.73, 9.163, -17.255], [-0.257, 12.036, -17.155], [3.776, 6.335, -17.145], [0.75, 4.239, -17.066], [-3.238, 9.948, -17.1], [-6.148, 7.729, -17.06], [-4.209, 4.845, -17.014], [-1.159, 7.034, -17.038], [6.512, 6.635, -15.054], [3.258, 8.212, -14.942], [-3.049, 3.096, -14.834], [-5.258, 6.146, -14.843], [-1.83, 8.885, -14.799], [-0.324, 5.561, -14.779], [1.768, 2.842, -14.74], [4.417, 4.92, -14.653], [-0.205, 11.403, -14.417], [-4.574, 6.722, -12.326], [0.025, 6.46, -12.272], [2.315, 7.813, -12.291], [6.761, 7.484, -12.197], [-2.219, 7.926, -12.192], [2.07, 1.712, -12.139], [-8.774, 6.267, -12.079], [4.446, 6.253, -12.07], [-4.465, 5.002, -10.21], [-2.292, 3.191, -10.248], [-0.08, 4.959, -10.07], [2.376, 9.528, -10.032], [0.112, 11.185, -9.905], [-2.181, 9.602, -9.96], [4.449, 4.813, -9.896], [2.119, 3.276, -9.831], [-4.455, 6.326, -7.864], [2.249, 7.817, -7.807], [-8.96, 6.396, -7.784], [-2.249, 7.821, -7.784], [-0.02, 6.384, -7.811], [6.708, 7.906, -7.891], [4.509, 6.412, -7.774], [-6.698, 7.793, -7.761], [-4.468, 4.912, -5.585], [2.234, 9.564, -5.585], [0.0, 11.288, -5.585], [-2.234, 9.564, -5.585], [0.0, 4.912, -5.585], [-2.234, 3.188, -5.585], [4.468, 4.912, -5.585], [2.234, 3.188, -5.585], [-4.468, 6.376, -3.351], [2.234, 7.841, -3.351], [-8.936, 6.376, -3.351], [-2.234, 7.841, -3.351], [0.0, 6.376, -3.351], [6.702, 7.841, -3.351], [4.468, 6.376, -3.351], [-6.702, 7.841, -3.351], [-4.468, 4.912, -1.117], [2.234, 9.564, -1.117], [0.0, 11.288, -1.117], [-2.234, 9.564, -1.117], [0.0, 4.912, -1.117], [-2.234, 3.188, -1.117], [4.468, 4.912, -1.117], [2.234, 3.188, -1.117], [-4.468, 6.376, 1.117], [2.234, 7.841, 1.117], [-8.936, 6.376, 1.117], [-2.234, 7.841, 1.117], [0.0, 6.376, 1.117], [6.702, 7.841, 1.117], [4.468, 6.376, 1.117], [-6.702, 7.841, 1.117], [-4.468, 4.912, 3.351], [2.234, 9.564, 3.351], [0.0, 11.288, 3.351], [-2.234, 9.564, 3.351], [0.0, 4.912, 3.351], [-2.234, 3.188, 3.351], [4.468, 4.912, 3.351], [2.234, 3.188, 3.351], [-4.468, 6.376, 5.585], [2.234, 7.841, 5.585], [-8.936, 6.376, 5.585], [-2.234, 7.841, 5.585], [0.0, 6.376, 5.585], [6.702, 7.841, 5.585], [4.468, 6.376, 5.585], [-6.702, 7.841, 5.585], [-4.458, 4.933, 7.826], [2.214, 9.644, 7.745], [-0.045, 11.3, 7.808], [-2.222, 9.479, 7.888], [-0.013, 4.91, 7.839], [-2.24, 3.191, 7.81], [4.506, 4.891, 7.789], [2.243, 3.21, 7.817], [2.179, 7.79, 9.871], [4.476, 6.455, 9.936], [0.0, 0.071, 9.996], [-6.674, 7.846, 10.041], [-0.012, 6.304, 10.138], [6.711, 7.905, 10.075], [-4.489, 6.332, 10.117], [-2.242, 7.816, 10.194], [2.211, 9.666, 11.854], [-2.292, 9.899, 12.101], [0.039, 11.414, 12.221], [4.316, 5.106, 12.178], [2.323, 3.105, 12.326], [-4.467, 4.836, 12.328], [0.115, 4.904, 12.44], [-2.157, 3.198, 12.384], [1.83, 8.469, 14.531], [-6.364, 7.658, 14.57], [6.687, 7.745, 14.61], [0.959, 5.901, 14.869], [4.566, 6.065, 14.751], [0.424, 12.308, 14.818], [-5.982, 4.628, 14.793], [-2.959, 9.341, 14.833], [-2.586, 5.456, 15.629], [0.94, 10.054, 16.837], [2.831, 7.209, 16.866], [-3.053, 2.939, 16.925], [-5.061, 5.827, 17.021], [4.848, 4.33, 16.964], [7.796, 6.514, 16.983], [-2.141, 7.872, 16.996], [1.873, 2.223, 17.041], [-0.253, 5.099, 17.106], [2.328, 4.71, 17.241], [-1.551, 10.409, 17.447], [-7.579, 6.138, 17.42], [5.299, 6.834, 17.43], [3.431, 9.708, 17.475], [0.326, 7.562, 17.503], [-0.61, 2.629, 17.548], [-4.576, 8.249, 17.617], [-3.959, 4.432, 18.899], [1.88, 8.645, 18.965], [3.818, 5.772, 18.959], [-1.184, 6.482, 19.007], [-0.082, 11.474, 19.029], [-2.12, 1.526, 19.037], [-3.045, 9.369, 19.06], [0.944, 3.707, 19.042], [-6.097, 7.186, 19.096], [-6.535, 4.719, 19.713], [4.355, 8.282, 19.7], [6.344, 5.451, 19.718], [1.375, 6.174, 19.708], [-0.587, 8.994, 19.716], [0.382, 1.208, 19.724], [3.39, 3.318, 19.734], [-1.56, 4.001, 19.747], [-3.6, 6.89, 19.758], [-0.097, 5.106, 21.668], [-3.078, 2.971, 21.66], [2.873, 7.222, 21.655], [-2.085, 7.931, 21.674], [-5.061, 5.795, 21.672], [0.901, 10.054, 21.663], [4.864, 4.39, 21.669], [1.882, 2.263, 21.673], [7.841, 6.51, 21.667], [2.38, 4.748, 21.709], [-0.594, 2.618, 21.724], [5.355, 6.867, 21.703], [0.396, 7.58, 21.707], [-2.583, 5.449, 21.706], [3.385, 9.698, 21.702], [-1.584, 10.413, 21.712], [-4.566, 8.287, 21.73], [-7.545, 6.151, 21.712], [0.896, 3.683, 23.683], [-2.087, 1.554, 23.68], [3.873, 5.808, 23.678], [-1.089, 6.519, 23.684], [-4.071, 4.384, 23.686], [1.89, 8.64, 23.68], [-3.074, 9.352, 23.685], [-6.059, 7.22, 23.683], [-0.099, 11.474, 23.679], [1.392, 6.163, 24.284], [-1.589, 4.036, 24.284], [4.369, 8.285, 24.283], [-0.593, 8.995, 24.287], [-3.572, 6.868, 24.286], [-6.552, 4.742, 24.286], [6.354, 5.454, 24.285], [3.376, 3.327, 24.286], [0.396, 1.203, 24.288], [-0.098, 5.099, 25.835], [-3.075, 2.972, 25.836], [2.879, 7.224, 25.836], [-2.084, 7.932, 25.838], [-5.062, 5.807, 25.838], [0.895, 10.057, 25.838], [4.865, 4.391, 25.835], [1.887, 2.265, 25.84], [7.842, 6.517, 25.837], [0.398, 7.575, 26.442], [-2.578, 5.45, 26.442], [3.38, 9.704, 26.44], [-1.59, 10.412, 26.442], [-4.566, 8.288, 26.441], [-7.546, 6.163, 26.442], [5.359, 6.87, 26.443], [2.382, 4.743, 26.443], [-0.592, 2.624, 26.441], [-1.088, 6.51, 28.414], [-4.069, 4.389, 28.408], [1.89, 8.642, 28.405], [-3.075, 9.346, 28.412], [-6.054, 7.23, 28.411], [-0.104, 11.476, 28.406], [3.868, 5.806, 28.412], [0.896, 3.682, 28.42], [-2.083, 1.562, 28.409], [1.389, 6.161, 28.461], [-1.585, 4.035, 28.464], [4.368, 8.289, 28.451], [-0.591, 8.991, 28.449], [-3.573, 6.866, 28.453], [-6.554, 4.744, 28.449], [6.348, 5.455, 28.451], [3.38, 3.33, 28.456], [0.393, 1.204, 28.454]]}}, {"contact_face": "(010)", "contact_strains_percent": [3.8, -3.0], "area_angstrom2": 114.0, "formula": "Cd28Si89Te54Ti55Zn24", "electron_barrier_eV": 0.49, "hole_barrier_eV": 0.98, "interface_energy_J_per_m2": 0.94, "rough_electron_barriers_at_the_semiconductors_upper_and_lower_faces_from_the_field_in_its_middle_eV": [0.38, 0.61], "k_mesh": [4, 4, 1], "largest_force_eV_per_angstrom": 0.063, "relaxation_settled": true, "thickest_mixed_layer_angstrom": 0.0, "contact_atoms": 144, "contact_atoms_over_3.6_angstrom_from_the_semiconductors": 106, "structure_from_the_learned_potential": {"lattice_angstrom": [[8.936, 6.376, 0.0], [-8.936, 6.376, 0.0], [-2.907, 2.36, 48.177]], "species": ["Ti", "Ti", "Ti", "Ti", "Ti", "Ti", "Ti", "Ti", "Ti", "Si", "Si", "Si", "Si", "Si", "Si", "Si", "Si", "Si", "Si", "Si", "Si", "Si", "Si", "Si", "Si", "Si", "Ti", "Ti", "Ti", "Ti", "Ti", "Ti", "Ti", "Ti", "Ti", "Te", "Cd", "Cd", "Cd", "Cd", "Te", "Te", "Te", "Te", "Te", "Zn", "Te", "Te", "Zn", "Zn", "Te", "Zn", "Te", "Cd", "Te", "Cd", "Cd", "Te", "Cd", "Te", "Zn", "Te", "Zn", "Te", "Zn", "Te", "Zn", "Te", "Te", "Cd", "Te", "Cd", "Te", "Cd", "Te", "Cd", "Zn", "Te", "Zn", "Te", "Zn", "Te", "Zn", "Te", "Te", "Cd", "Te", "Cd", "Te", "Cd", "Te", "Cd", "Zn", "Te", "Zn", "Te", "Zn", "Te", "Zn", "Te", "Te", "Cd", "Te", "Cd", "Te", "Cd", "Te", "Cd", "Zn", "Te", "Zn", "Te", "Zn", "Te", "Zn", "Te", "Te", "Cd", "Te", "Cd", "Te", "Cd", "Te", "Cd", "Zn", "Zn", "Te", "Te", "Te", "Zn", "Te", "Zn", "Te", "Te", "Cd", "Te", "Cd", "Te", "Cd", "Cd", "Te", "Ti", "Ti", "Ti", "Ti", "Ti", "Ti", "Ti", "Ti", "Ti", "Si", "Si", "Ti", "Si", "Si", "Si", "Si", "Si", "Si", "Si", "Si", "Si", "Si", "Si", "Si", "Si", "Si", "Si", "Si", "Ti", "Ti", "Ti", "Ti", "Ti", "Ti", "Ti", "Ti", "Ti", "Si", "Si", "Si", "Si", "Si", "Si", "Si", "Si", "Si", "Si", "Si", "Si", "Si", "Si", "Si", "Si", "Si", "Si", "Ti", "Ti", "Ti", "Ti", "Ti", "Ti", "Ti", "Ti", "Ti", "Si", "Si", "Si", "Si", "Si", "Si", "Si", "Si", "Si", "Si", "Si", "Si", "Si", "Si", "Si", "Si", "Si", "Si", "Ti", "Ti", "Ti", "Ti", "Ti", "Ti", "Ti", "Ti", "Ti", "Si", "Si", "Si", "Si", "Si", "Si", "Si", "Si", "Si", "Si", "Si", "Si", "Si", "Si", "Si", "Si", "Si", "Si"], "cartesian_positions_angstrom": [[-4.332, 5.126, -19.759], [-7.32, 7.243, -19.758], [2.539, 8.709, -19.757], [5.612, 6.532, -19.758], [-1.434, 3.045, -19.755], [3.562, 3.754, -19.755], [0.646, 5.83, -19.748], [-2.369, 7.985, -19.735], [-0.39, 10.798, -19.738], [-1.844, 5.547, -19.101], [2.122, 11.163, -19.117], [1.045, 3.312, -19.099], [-4.828, 7.625, -19.092], [8.073, 6.957, -19.075], [0.097, 8.289, -19.05], [-2.897, 10.433, -19.061], [4.955, 8.932, -18.999], [3.194, 6.346, -18.94], [-2.86, 4.07, -17.566], [2.135, 4.752, -17.56], [1.199, 9.689, -17.473], [7.0, 5.539, -17.469], [-5.871, 6.191, -17.41], [-0.907, 6.928, -17.306], [-3.85, 9.042, -17.309], [0.097, 1.927, -17.211], [2.584, 2.258, -17.25], [6.485, 7.995, -17.154], [-0.371, 4.425, -17.074], [0.588, 12.188, -17.09], [-3.397, 6.541, -17.049], [3.663, 10.101, -17.001], [-1.305, 9.452, -17.003], [1.628, 7.164, -16.99], [4.551, 5.18, -16.953], [4.123, 7.67, -15.686], [-1.826, 3.29, -14.747], [-2.579, 8.28, -14.727], [1.191, 8.802, -14.656], [2.37, 3.369, -14.577], [-4.093, 5.158, -14.644], [0.46, 5.481, -14.581], [-0.084, 11.296, -14.589], [4.92, 4.527, -14.22], [-6.742, 7.842, -12.414], [4.552, 6.414, -12.358], [-2.183, 1.614, -12.423], [2.274, 7.891, -12.191], [-0.065, 0.041, -12.293], [-4.537, 6.337, -12.244], [-2.218, 7.708, -12.041], [0.074, 6.414, -12.016], [4.451, 4.977, -10.062], [2.318, 3.121, -10.107], [-0.018, 11.337, -10.07], [-2.249, 3.177, -10.069], [2.195, 9.605, -9.964], [-4.491, 4.891, -10.03], [-2.265, 9.658, -9.989], [0.05, 4.803, -9.966], [-4.459, 6.376, -7.805], [2.219, 7.83, -7.796], [-8.938, 6.393, -7.807], [-2.227, 7.842, -7.82], [-0.0, 6.365, -7.797], [6.688, 7.845, -7.831], [4.461, 6.378, -7.798], [-6.687, 7.838, -7.833], [-4.468, 4.912, -5.585], [2.234, 9.564, -5.585], [0.0, 11.288, -5.585], [-2.234, 9.564, -5.585], [0.0, 4.912, -5.585], [-2.234, 3.188, -5.585], [4.468, 4.912, -5.585], [2.234, 3.188, -5.585], [-4.468, 6.376, -3.351], [2.234, 7.841, -3.351], [-8.936, 6.376, -3.351], [-2.234, 7.841, -3.351], [0.0, 6.376, -3.351], [6.702, 7.841, -3.351], [4.468, 6.376, -3.351], [-6.702, 7.841, -3.351], [-4.468, 4.912, -1.117], [2.234, 9.564, -1.117], [0.0, 11.288, -1.117], [-2.234, 9.564, -1.117], [0.0, 4.912, -1.117], [-2.234, 3.188, -1.117], [4.468, 4.912, -1.117], [2.234, 3.188, -1.117], [-4.468, 6.376, 1.117], [2.234, 7.841, 1.117], [-8.936, 6.376, 1.117], [-2.234, 7.841, 1.117], [0.0, 6.376, 1.117], [6.702, 7.841, 1.117], [4.468, 6.376, 1.117], [-6.702, 7.841, 1.117], [-4.468, 4.912, 3.351], [2.234, 9.564, 3.351], [0.0, 11.288, 3.351], [-2.234, 9.564, 3.351], [0.0, 4.912, 3.351], [-2.234, 3.188, 3.351], [4.468, 4.912, 3.351], [2.234, 3.188, 3.351], [-4.468, 6.376, 5.585], [2.234, 7.841, 5.585], [-8.936, 6.376, 5.585], [-2.234, 7.841, 5.585], [0.0, 6.376, 5.585], [6.702, 7.841, 5.585], [4.468, 6.376, 5.585], [-6.702, 7.841, 5.585], [-4.472, 4.973, 7.921], [2.273, 9.538, 7.867], [0.086, 11.301, 7.762], [-2.162, 9.664, 7.68], [-0.06, 4.862, 7.801], [-2.301, 3.197, 7.788], [4.48, 4.882, 7.806], [2.22, 3.23, 7.758], [-4.3, 6.778, 9.907], [0.009, 0.076, 9.9], [2.151, 7.608, 9.989], [6.666, 7.778, 9.98], [-2.014, 8.083, 9.98], [4.435, 6.273, 10.067], [-6.69, 7.933, 10.063], [-0.135, 6.193, 10.083], [0.206, 11.261, 12.044], [-0.035, 4.748, 12.491], [-2.102, 9.568, 12.527], [4.709, 5.191, 12.553], [-2.25, 2.151, 12.661], [3.864, 9.879, 12.689], [1.747, 7.561, 12.756], [1.868, 2.49, 12.747], [-3.718, 6.784, 12.779], [-6.413, 5.794, 13.163], [-0.275, 11.057, 14.86], [5.632, 6.708, 14.944], [0.642, 6.064, 14.979], [3.68, 3.972, 15.021], [-1.249, 3.281, 15.018], [-4.305, 5.303, 15.02], [-2.37, 8.117, 15.037], [2.676, 8.968, 15.049], [0.135, 8.561, 15.166], [-0.812, 0.781, 15.189], [-7.261, 7.524, 15.212], [3.136, 6.451, 15.362], [-2.752, 10.62, 15.368], [-3.723, 2.832, 15.388], [-4.827, 7.842, 15.407], [1.206, 3.629, 15.422], [-1.808, 5.693, 15.453], [-6.792, 5.068, 15.555], [7.16, 5.745, 16.969], [1.102, 9.933, 17.017], [-0.785, 7.187, 17.024], [0.142, 2.177, 17.044], [4.168, 7.832, 17.052], [-3.794, 9.264, 17.061], [2.175, 5.039, 17.077], [-2.795, 4.271, 17.101], [-5.754, 6.463, 17.186], [1.683, 7.492, 17.692], [-1.336, 9.642, 17.697], [-5.294, 3.95, 17.699], [4.668, 5.369, 17.705], [-2.304, 1.812, 17.706], [-3.267, 6.776, 17.712], [-0.322, 4.678, 17.711], [-8.259, 6.058, 17.714], [2.652, 2.567, 17.726], [0.179, 8.565, 19.676], [-6.768, 5.017, 19.686], [-4.777, 7.854, 19.687], [3.168, 6.437, 19.681], [-3.791, 2.888, 19.684], [-1.796, 5.73, 19.686], [-2.795, 10.688, 19.687], [-0.807, 0.77, 19.682], [1.167, 3.606, 19.689], [2.662, 8.913, 19.677], [-4.281, 5.366, 19.685], [-2.298, 8.208, 19.684], [5.649, 6.785, 19.685], [-1.312, 3.248, 19.684], [0.685, 6.087, 19.68], [-0.317, 11.04, 19.683], [-7.262, 7.5, 19.691], [3.658, 3.961, 19.687], [1.172, 9.974, 21.67], [-5.774, 6.435, 21.663], [-3.787, 9.269, 21.673], [4.153, 7.852, 21.669], [-2.797, 4.306, 21.67], [-0.807, 7.148, 21.671], [7.133, 5.727, 21.677], [0.18, 2.185, 21.675], [2.168, 5.024, 21.671], [1.672, 7.5, 22.263], [-5.281, 3.955, 22.264], [-3.292, 6.789, 22.26], [4.649, 5.374, 22.26], [-2.301, 1.831, 22.259], [-0.316, 4.667, 22.263], [-1.308, 9.626, 22.26], [-8.258, 6.08, 22.262], [2.664, 2.543, 22.257], [2.664, 8.915, 23.893], [-4.289, 5.376, 23.886], [-2.298, 8.206, 23.886], [5.641, 6.791, 23.885], [-1.308, 3.248, 23.888], [0.677, 6.084, 23.889], [-0.318, 11.042, 23.89], [-7.263, 7.501, 23.883], [3.655, 3.959, 23.886], [3.16, 6.434, 24.464], [-3.79, 2.894, 24.464], [-1.809, 5.724, 24.462], [-2.802, 10.685, 24.462], [-0.812, 0.769, 24.462], [1.176, 3.606, 24.465], [0.182, 8.564, 24.458], [-6.773, 5.018, 24.455], [-4.78, 7.859, 24.459], [1.672, 7.506, 26.458], [-5.284, 3.962, 26.449], [-3.296, 6.796, 26.453], [4.648, 5.376, 26.458], [-2.294, 1.829, 26.455], [-0.317, 4.667, 26.451], [-1.302, 9.622, 26.453], [-8.259, 6.082, 26.45], [2.676, 2.545, 26.451], [4.161, 7.854, 26.46], [-2.803, 4.315, 26.462], [-0.81, 7.147, 26.454], [7.126, 5.727, 26.449], [0.196, 2.185, 26.452], [2.163, 5.022, 26.462], [1.174, 9.982, 26.463], [-5.783, 6.437, 26.442], [-3.78, 9.271, 26.461]]}, "structure_relaxed_in_r2scan": {"lattice_angstrom": [[8.936, 6.376, 0.0], [-8.936, 6.376, 0.0], [-2.948, 2.365, 48.187]], "species": ["Ti", "Ti", "Ti", "Ti", "Ti", "Ti", "Ti", "Ti", "Ti", "Si", "Si", "Si", "Si", "Si", "Si", "Si", "Si", "Si", "Si", "Si", "Si", "Si", "Si", "Si", "Si", "Si", "Ti", "Ti", "Ti", "Ti", "Ti", "Ti", "Ti", "Ti", "Ti", "Te", "Cd", "Cd", "Cd", "Cd", "Te", "Te", "Te", "Te", "Te", "Zn", "Te", "Te", "Zn", "Zn", "Te", "Zn", "Te", "Cd", "Te", "Cd", "Cd", "Te", "Cd", "Te", "Zn", "Te", "Zn", "Te", "Zn", "Te", "Zn", "Te", "Te", "Cd", "Te", "Cd", "Te", "Cd", "Te", "Cd", "Zn", "Te", "Zn", "Te", "Zn", "Te", "Zn", "Te", "Te", "Cd", "Te", "Cd", "Te", "Cd", "Te", "Cd", "Zn", "Te", "Zn", "Te", "Zn", "Te", "Zn", "Te", "Te", "Cd", "Te", "Cd", "Te", "Cd", "Te", "Cd", "Zn", "Te", "Zn", "Te", "Zn", "Te", "Zn", "Te", "Te", "Cd", "Te", "Cd", "Te", "Cd", "Te", "Cd", "Zn", "Zn", "Te", "Te", "Te", "Zn", "Te", "Zn", "Te", "Te", "Cd", "Te", "Cd", "Te", "Cd", "Cd", "Te", "Ti", "Ti", "Ti", "Ti", "Ti", "Ti", "Ti", "Ti", "Ti", "Si", "Si", "Ti", "Si", "Si", "Si", "Si", "Si", "Si", "Si", "Si", "Si", "Si", "Si", "Si", "Si", "Si", "Si", "Si", "Ti", "Ti", "Ti", "Ti", "Ti", "Ti", "Ti", "Ti", "Ti", "Si", "Si", "Si", "Si", "Si", "Si", "Si", "Si", "Si", "Si", "Si", "Si", "Si", "Si", "Si", "Si", "Si", "Si", "Ti", "Ti", "Ti", "Ti", "Ti", "Ti", "Ti", "Ti", "Ti", "Si", "Si", "Si", "Si", "Si", "Si", "Si", "Si", "Si", "Si", "Si", "Si", "Si", "Si", "Si", "Si", "Si", "Si", "Ti", "Ti", "Ti", "Ti", "Ti", "Ti", "Ti", "Ti", "Ti", "Si", "Si", "Si", "Si", "Si", "Si", "Si", "Si", "Si", "Si", "Si", "Si", "Si", "Si", "Si", "Si", "Si", "Si"], "cartesian_positions_angstrom": [[-4.314, 5.12, -19.754], [-7.247, 7.217, -19.802], [2.585, 8.71, -19.784], [5.688, 6.521, -19.787], [-1.418, 3.044, -19.783], [3.583, 3.748, -19.763], [0.68, 5.807, -19.733], [-2.318, 7.966, -19.766], [-0.364, 10.824, -19.76], [-1.817, 5.515, -19.128], [2.128, 11.148, -19.156], [1.006, 3.187, -18.955], [-4.781, 7.645, -19.116], [8.2, 7.053, -18.971], [0.151, 8.304, -19.104], [-2.865, 10.408, -19.086], [4.989, 8.878, -18.938], [3.262, 6.37, -18.933], [-2.797, 4.042, -17.573], [2.17, 4.749, -17.64], [1.232, 9.687, -17.502], [7.049, 5.538, -17.563], [-5.85, 6.2, -17.523], [-0.864, 6.917, -17.43], [-3.818, 9.035, -17.308], [0.182, 1.897, -16.669], [2.628, 2.26, -17.217], [6.588, 7.979, -17.124], [-0.302, 4.378, -16.983], [0.618, 12.205, -17.061], [-3.366, 6.539, -17.082], [3.684, 10.09, -17.012], [-1.265, 9.426, -17.09], [1.656, 7.188, -17.054], [4.598, 5.166, -17.021], [4.177, 7.647, -15.714], [-1.904, 3.397, -14.679], [-2.619, 8.319, -14.756], [1.126, 8.791, -14.661], [1.952, 3.395, -14.626], [-4.19, 5.202, -14.661], [0.332, 5.711, -14.584], [-0.174, 11.246, -14.576], [4.62, 4.4, -14.262], [-6.801, 7.842, -12.441], [4.506, 6.336, -12.43], [-2.226, 1.56, -12.454], [2.291, 7.895, -12.2], [-0.082, 0.006, -12.298], [-4.55, 6.39, -12.251], [-2.23, 7.744, -12.059], [0.087, 6.462, -11.937], [4.426, 4.97, -10.069], [2.296, 3.106, -10.143], [-0.03, 11.325, -10.053], [-2.282, 3.152, -10.121], [2.196, 9.61, -9.987], [-4.498, 4.909, -10.039], [-2.291, 9.663, -9.997], [0.022, 4.786, -9.949], [-4.461, 6.384, -7.812], [2.214, 7.838, -7.798], [-8.942, 6.401, -7.815], [-2.23, 7.849, -7.816], [-0.008, 6.371, -7.804], [6.681, 7.852, -7.837], [4.452, 6.376, -7.815], [-6.69, 7.845, -7.832], [-4.468, 4.912, -5.585], [2.234, 9.564, -5.585], [0.0, 11.288, -5.585], [-2.234, 9.564, -5.585], [0.0, 4.912, -5.585], [-2.234, 3.188, -5.585], [4.468, 4.912, -5.585], [2.234, 3.188, -5.585], [-4.468, 6.376, -3.351], [2.234, 7.841, -3.351], [-8.936, 6.376, -3.351], [-2.234, 7.841, -3.351], [0.0, 6.376, -3.351], [6.702, 7.841, -3.351], [4.468, 6.376, -3.351], [-6.702, 7.841, -3.351], [-4.468, 4.912, -1.117], [2.234, 9.564, -1.117], [0.0, 11.288, -1.117], [-2.234, 9.564, -1.117], [0.0, 4.912, -1.117], [-2.234, 3.188, -1.117], [4.468, 4.912, -1.117], [2.234, 3.188, -1.117], [-4.468, 6.376, 1.117], [2.234, 7.841, 1.117], [-8.936, 6.376, 1.117], [-2.234, 7.841, 1.117], [0.0, 6.376, 1.117], [6.702, 7.841, 1.117], [4.468, 6.376, 1.117], [-6.702, 7.841, 1.117], [-4.468, 4.912, 3.351], [2.234, 9.564, 3.351], [0.0, 11.288, 3.351], [-2.234, 9.564, 3.351], [0.0, 4.912, 3.351], [-2.234, 3.188, 3.351], [4.468, 4.912, 3.351], [2.234, 3.188, 3.351], [-4.468, 6.376, 5.585], [2.234, 7.841, 5.585], [-8.936, 6.376, 5.585], [-2.234, 7.841, 5.585], [0.0, 6.376, 5.585], [6.702, 7.841, 5.585], [4.468, 6.376, 5.585], [-6.702, 7.841, 5.585], [-4.473, 4.979, 7.92], [2.262, 9.547, 7.876], [0.075, 11.308, 7.75], [-2.168, 9.664, 7.694], [-0.038, 4.828, 7.773], [-2.308, 3.197, 7.8], [4.469, 4.874, 7.802], [2.234, 3.171, 7.822], [-4.276, 6.764, 9.929], [-0.047, 0.023, 9.946], [2.156, 7.613, 9.985], [6.66, 7.798, 9.996], [-2.01, 8.078, 9.978], [4.446, 6.275, 10.067], [-6.698, 7.85, 10.136], [-0.122, 6.187, 10.039], [0.219, 11.163, 11.996], [-0.09, 4.799, 12.457], [-2.196, 9.584, 12.56], [4.663, 5.257, 12.559], [-2.322, 2.163, 12.692], [3.847, 9.899, 12.726], [1.717, 7.57, 12.753], [1.852, 2.613, 12.774], [-3.69, 6.747, 12.792], [-6.451, 5.852, 13.062], [-0.277, 11.057, 14.871], [5.619, 6.721, 14.967], [0.65, 6.061, 14.995], [3.693, 3.992, 15.043], [-1.238, 3.274, 15.059], [-4.318, 5.326, 15.04], [-2.367, 8.144, 15.082], [2.682, 8.955, 15.065], [0.132, 8.55, 15.056], [-0.814, 0.775, 15.188], [-7.272, 7.508, 15.2], [3.122, 6.46, 15.401], [-2.751, 10.64, 15.393], [-3.72, 2.839, 15.423], [-4.833, 7.869, 15.384], [1.219, 3.619, 15.454], [-1.808, 5.702, 15.47], [-6.798, 5.066, 15.49], [7.161, 5.758, 16.977], [1.102, 9.926, 16.963], [-0.76, 7.211, 16.988], [0.14, 2.155, 17.049], [4.173, 7.84, 17.067], [-3.799, 9.267, 17.07], [2.172, 5.043, 17.098], [-2.797, 4.283, 17.102], [-5.755, 6.45, 17.125], [1.685, 7.502, 17.711], [-1.328, 9.657, 17.714], [-5.3, 3.957, 17.707], [4.674, 5.367, 17.713], [-2.308, 1.816, 17.725], [-3.254, 6.775, 17.717], [-0.315, 4.675, 17.722], [-8.249, 6.044, 17.738], [2.64, 2.562, 17.735], [0.184, 8.567, 19.674], [-6.773, 5.014, 19.675], [-4.774, 7.854, 19.669], [3.162, 6.437, 19.673], [-3.792, 2.891, 19.675], [-1.796, 5.734, 19.675], [-2.791, 10.69, 19.679], [-0.812, 0.766, 19.672], [1.166, 3.603, 19.683], [2.661, 8.918, 19.693], [-4.281, 5.37, 19.694], [-2.292, 8.208, 19.696], [5.648, 6.784, 19.697], [-1.309, 3.246, 19.698], [0.68, 6.09, 19.694], [-0.315, 11.041, 19.702], [-7.268, 7.501, 19.707], [3.658, 3.957, 19.697], [1.176, 9.976, 21.701], [-5.772, 6.437, 21.692], [-3.788, 9.27, 21.692], [4.151, 7.853, 21.691], [-2.796, 4.311, 21.689], [-0.808, 7.148, 21.698], [7.132, 5.727, 21.703], [0.18, 2.186, 21.7], [2.17, 5.021, 21.694], [1.673, 7.5, 22.262], [-5.278, 3.956, 22.264], [-3.292, 6.791, 22.258], [4.65, 5.372, 22.26], [-2.301, 1.832, 22.254], [-0.313, 4.666, 22.259], [-1.306, 9.625, 22.259], [-8.256, 6.079, 22.257], [2.666, 2.541, 22.257], [2.662, 8.915, 23.894], [-4.285, 5.377, 23.892], [-2.3, 8.207, 23.887], [5.642, 6.791, 23.882], [-1.307, 3.249, 23.885], [0.679, 6.083, 23.889], [-0.314, 11.04, 23.89], [-7.262, 7.499, 23.88], [3.658, 3.957, 23.889], [3.16, 6.435, 24.444], [-3.789, 2.898, 24.433], [-1.803, 5.729, 24.442], [-2.797, 10.685, 24.45], [-0.811, 0.766, 24.439], [1.179, 3.604, 24.447], [0.181, 8.562, 24.447], [-6.77, 5.019, 24.438], [-4.781, 7.856, 24.449], [1.669, 7.5, 26.456], [-5.28, 3.954, 26.436], [-3.293, 6.786, 26.455], [4.647, 5.378, 26.448], [-2.3, 1.833, 26.436], [-0.318, 4.67, 26.44], [-1.304, 9.615, 26.454], [-8.254, 6.08, 26.445], [2.671, 2.539, 26.447], [4.161, 7.857, 26.461], [-2.803, 4.316, 26.466], [-0.815, 7.146, 26.479], [7.124, 5.732, 26.452], [0.19, 2.183, 26.456], [2.164, 5.024, 26.473], [1.176, 9.976, 26.481], [-5.783, 6.431, 26.467], [-3.784, 9.268, 26.48]]}}, {"contact_face": "(010)", "contact_strains_percent": [3.5, -2.7], "area_angstrom2": 114.0, "formula": "Cd21Si88Te48Ti54Zn23", "electron_barrier_eV": 0.57, "hole_barrier_eV": 0.91, "interface_energy_J_per_m2": 0.89, "k_mesh": [4, 2, 1], "largest_force_eV_per_angstrom": 0.062, "relaxation_settled": true, "thickest_mixed_layer_angstrom": 0.0, "contact_atoms": 142, "contact_atoms_over_3.6_angstrom_from_the_semiconductors": 108, "structure_from_the_learned_potential": {"lattice_angstrom": [[4.468, 6.376, 0.0], [-13.403, 6.376, 0.0], [-4.097, -0.052, 44.074]], "species": ["Ti", "Ti", "Ti", "Ti", "Ti", "Ti", "Ti", "Ti", "Ti", "Si", "Si", "Si", "Si", "Si", "Si", "Si", "Si", "Si", "Si", "Si", "Si", "Si", "Si", "Si", "Si", "Ti", "Si", "Ti", "Ti", "Ti", "Ti", "Ti", "Ti", "Ti", "Ti", "Te", "Te", "Zn", "Zn", "Zn", "Te", "Te", "Te", "Te", "Te", "Te", "Te", "Cd", "Cd", "Cd", "Cd", "Zn", "Te", "Zn", "Te", "Zn", "Te", "Zn", "Te", "Te", "Cd", "Te", "Cd", "Te", "Cd", "Te", "Cd", "Zn", "Te", "Zn", "Te", "Zn", "Te", "Zn", "Te", "Te", "Cd", "Te", "Cd", "Te", "Cd", "Te", "Cd", "Zn", "Te", "Zn", "Te", "Zn", "Te", "Zn", "Te", "Te", "Cd", "Te", "Cd", "Te", "Cd", "Te", "Cd", "Zn", "Te", "Zn", "Te", "Zn", "Te", "Zn", "Te", "Te", "Cd", "Te", "Cd", "Te", "Cd", "Te", "Cd", "Zn", "Zn", "Te", "Zn", "Te", "Te", "Cd", "Te", "Te", "Te", "Zn", "Te", "Ti", "Ti", "Ti", "Ti", "Ti", "Ti", "Ti", "Ti", "Ti", "Si", "Si", "Si", "Si", "Si", "Si", "Si", "Si", "Si", "Si", "Si", "Si", "Si", "Si", "Si", "Si", "Si", "Ti", "Ti", "Ti", "Ti", "Ti", "Ti", "Ti", "Ti", "Ti", "Si", "Si", "Si", "Si", "Si", "Si", "Si", "Si", "Si", "Si", "Si", "Si", "Si", "Si", "Si", "Si", "Si", "Si", "Ti", "Ti", "Ti", "Ti", "Ti", "Ti", "Ti", "Ti", "Ti", "Si", "Si", "Si", "Si", "Si", "Si", "Si", "Si", "Si", "Si", "Si", "Si", "Si", "Si", "Si", "Si", "Si", "Si", "Ti", "Ti", "Ti", "Ti", "Ti", "Ti", "Ti", "Ti", "Ti", "Si", "Si", "Si", "Si", "Si", "Si", "Si", "Si", "Si", "Si", "Si", "Si", "Si", "Si", "Si", "Si", "Si", "Si"], "cartesian_positions_angstrom": [[-3.996, 3.519, -17.414], [-0.471, 2.756, -17.408], [0.0, 6.334, -17.402], [3.434, 5.64, -17.391], [-3.43, 7.036, -17.372], [-7.392, 4.211, -17.35], [-6.943, 7.774, -17.318], [-10.416, 8.426, -17.332], [-6.452, 11.293, -17.323], [1.483, 4.149, -16.811], [-5.415, 5.667, -16.715], [-1.457, 8.442, -16.716], [-8.907, 6.243, -16.579], [-4.925, 9.237, -16.586], [-8.472, 9.976, -16.585], [-12.439, 6.943, -16.595], [-1.996, 4.771, -16.605], [-2.499, 1.6, -16.563], [1.711, 5.994, -15.464], [-5.598, 3.867, -15.223], [-1.714, 6.641, -15.204], [-8.69, 8.117, -15.145], [1.127, 2.437, -15.177], [-5.069, 7.384, -15.074], [-9.126, 4.611, -14.623], [-0.272, 4.536, -14.715], [-8.218, 11.593, -14.632], [-0.844, 0.984, -14.634], [-6.668, 9.493, -14.594], [-3.118, 8.856, -14.625], [-3.64, 5.227, -14.61], [-10.676, 6.703, -14.592], [-7.118, 6.071, -14.567], [-10.29, 10.199, -14.568], [0.256, 8.074, -14.555], [-2.173, 3.162, -13.143], [1.575, 5.79, -12.91], [-6.104, 4.391, -12.772], [-8.519, 9.899, -12.49], [-8.826, 6.271, -12.391], [-1.767, 8.08, -12.338], [-10.79, 8.305, -12.319], [-6.579, 7.997, -12.251], [-8.931, 11.418, -10.179], [-4.494, 5.135, -10.233], [-8.91, 4.935, -10.064], [-0.02, 5.013, -9.979], [-2.299, 3.422, -10.008], [-6.575, 3.288, -9.877], [-6.742, 9.72, -9.78], [2.209, 3.399, -9.733], [-8.928, 6.357, -7.812], [-6.703, 7.808, -7.78], [-4.468, 6.332, -7.855], [-2.244, 7.831, -7.797], [-13.421, 6.399, -7.804], [-11.157, 7.8, -7.788], [0.009, 6.385, -7.776], [-2.242, 1.512, -7.913], [-8.936, 4.912, -5.585], [-6.702, 9.564, -5.585], [-4.468, 4.912, -5.585], [-6.702, 3.188, -5.585], [-8.936, 11.288, -5.585], [2.234, 3.188, -5.585], [0.0, 4.912, -5.585], [-2.234, 3.188, -5.585], [-8.936, 6.376, -3.351], [-6.702, 7.841, -3.351], [-4.468, 6.376, -3.351], [-2.234, 7.841, -3.351], [-13.403, 6.376, -3.351], [-11.169, 7.841, -3.351], [0.0, 6.376, -3.351], [-2.234, 1.464, -3.351], [-8.936, 4.912, -1.117], [-6.702, 9.564, -1.117], [-4.468, 4.912, -1.117], [-6.702, 3.188, -1.117], [-8.936, 11.288, -1.117], [2.234, 3.188, -1.117], [0.0, 4.912, -1.117], [-2.234, 3.188, -1.117], [-8.936, 6.376, 1.117], [-6.702, 7.841, 1.117], [-4.468, 6.376, 1.117], [-2.234, 7.841, 1.117], [-13.403, 6.376, 1.117], [-11.169, 7.841, 1.117], [0.0, 6.376, 1.117], [-2.234, 1.464, 1.117], [-8.936, 4.912, 3.351], [-6.702, 9.564, 3.351], [-4.468, 4.912, 3.351], [-6.702, 3.188, 3.351], [-8.936, 11.288, 3.351], [2.234, 3.188, 3.351], [0.0, 4.912, 3.351], [-2.234, 3.188, 3.351], [-8.936, 6.376, 5.585], [-6.702, 7.841, 5.585], [-4.468, 6.376, 5.585], [-2.234, 7.841, 5.585], [-13.403, 6.376, 5.585], [-11.169, 7.841, 5.585], [0.0, 6.376, 5.585], [-2.234, 1.464, 5.585], [-9.003, 4.779, 7.714], [-6.733, 9.36, 7.999], [-4.461, 4.842, 7.708], [-6.678, 3.126, 7.862], [-8.881, 11.224, 7.641], [2.166, 3.306, 7.704], [0.02, 5.065, 7.929], [-2.126, 3.267, 7.778], [-9.07, 6.562, 9.606], [-13.285, 6.476, 9.716], [-11.253, 8.06, 10.181], [-5.188, 5.468, 10.238], [-1.81, 1.806, 10.325], [-6.775, 7.59, 10.36], [0.365, 4.213, 10.915], [-6.305, 3.175, 10.885], [-2.676, 6.083, 10.97], [-8.878, 10.711, 11.192], [0.595, 6.958, 11.371], [-9.524, 5.432, 11.965], [-11.001, 7.678, 13.179], [-1.152, 2.039, 13.19], [-0.687, 5.593, 13.213], [-7.57, 7.021, 13.232], [-4.667, 2.738, 13.222], [-3.534, 9.836, 13.243], [-4.049, 6.294, 13.266], [2.87, 4.861, 13.3], [-7.07, 10.551, 13.319], [0.861, 3.434, 13.66], [-2.64, 4.118, 13.666], [-13.008, 6.306, 13.676], [-5.543, 8.436, 13.725], [-6.097, 4.93, 13.754], [1.349, 6.989, 13.772], [-2.114, 7.703, 13.791], [-9.047, 9.063, 13.803], [-9.306, 7.179, 15.173], [-5.302, 10.297, 15.208], [0.626, 1.678, 15.288], [1.118, 5.189, 15.31], [-8.821, 10.9, 15.302], [-2.362, 5.902, 15.312], [-2.865, 2.392, 15.317], [-6.318, 3.106, 15.333], [-5.827, 6.674, 15.353], [-0.862, 3.788, 15.971], [-10.772, 9.43, 15.978], [-7.323, 8.767, 15.984], [3.096, 6.645, 15.986], [-0.361, 7.324, 15.987], [-4.345, 4.514, 15.996], [-11.314, 5.935, 15.996], [-3.851, 8.078, 15.998], [-7.775, 5.213, 16.007], [-11.037, 7.691, 17.948], [-7.07, 10.537, 17.947], [-7.565, 6.997, 17.949], [-1.113, 2.03, 17.944], [2.861, 4.856, 17.939], [-4.584, 2.734, 17.947], [-0.612, 5.563, 17.945], [-3.591, 9.831, 17.956], [-4.09, 6.291, 17.951], [-9.054, 9.111, 17.971], [-9.549, 5.575, 17.972], [-5.584, 8.425, 17.974], [0.877, 3.442, 17.966], [-13.033, 6.283, 17.972], [-2.601, 4.156, 17.97], [1.371, 6.983, 17.979], [-6.07, 4.87, 17.988], [-2.102, 7.699, 17.974], [-9.307, 7.347, 19.959], [-5.338, 10.186, 19.957], [-5.83, 6.642, 19.951], [0.624, 1.676, 19.951], [-8.812, 10.887, 19.953], [-2.846, 2.38, 19.948], [1.126, 5.208, 19.948], [-6.32, 3.089, 19.951], [-2.349, 5.922, 19.947], [-10.794, 9.465, 20.568], [-11.296, 5.93, 20.564], [-7.324, 8.765, 20.563], [-0.861, 3.793, 20.565], [3.108, 6.628, 20.566], [-4.336, 4.505, 20.557], [-0.362, 7.334, 20.56], [-7.816, 5.221, 20.557], [-3.844, 8.054, 20.556], [-11.044, 7.698, 22.148], [-7.074, 10.535, 22.142], [-7.57, 6.992, 22.137], [-1.104, 2.019, 22.142], [2.864, 4.858, 22.148], [-4.58, 2.73, 22.135], [-0.611, 5.563, 22.14], [-3.6, 9.826, 22.134], [-4.09, 6.278, 22.13], [0.88, 3.438, 22.758], [-13.024, 6.278, 22.764], [-9.057, 9.12, 22.762], [-2.592, 4.14, 22.738], [1.381, 6.972, 22.744], [-6.075, 4.861, 22.724], [-2.104, 7.698, 22.719], [-9.559, 5.587, 22.747], [-5.583, 8.408, 22.733], [0.629, 1.675, 24.753], [-8.794, 10.883, 24.751], [-9.297, 7.358, 24.742], [-2.837, 2.36, 24.713], [1.118, 5.217, 24.734], [-6.326, 3.096, 24.703], [-2.361, 5.932, 24.679], [-5.329, 10.186, 24.696], [-5.819, 6.625, 24.7], [-10.792, 9.479, 24.783], [-11.282, 5.941, 24.772], [-7.304, 8.766, 24.753], [-0.866, 3.791, 24.75], [3.114, 6.62, 24.774], [-4.334, 4.497, 24.724], [-0.375, 7.341, 24.729], [-7.811, 5.23, 24.728], [-3.842, 8.058, 24.723]]}, "structure_relaxed_in_r2scan": {"lattice_angstrom": [[4.468, 6.376, 0.0], [-13.403, 6.376, 0.0], [-4.102, -0.046, 44.068]], "species": ["Ti", "Ti", "Ti", "Ti", "Ti", "Ti", "Ti", "Ti", "Ti", "Si", "Si", "Si", "Si", "Si", "Si", "Si", "Si", "Si", "Si", "Si", "Si", "Si", "Si", "Si", "Si", "Ti", "Si", "Ti", "Ti", "Ti", "Ti", "Ti", "Ti", "Ti", "Ti", "Te", "Te", "Zn", "Zn", "Zn", "Te", "Te", "Te", "Te", "Te", "Te", "Te", "Cd", "Cd", "Cd", "Cd", "Zn", "Te", "Zn", "Te", "Zn", "Te", "Zn", "Te", "Te", "Cd", "Te", "Cd", "Te", "Cd", "Te", "Cd", "Zn", "Te", "Zn", "Te", "Zn", "Te", "Zn", "Te", "Te", "Cd", "Te", "Cd", "Te", "Cd", "Te", "Cd", "Zn", "Te", "Zn", "Te", "Zn", "Te", "Zn", "Te", "Te", "Cd", "Te", "Cd", "Te", "Cd", "Te", "Cd", "Zn", "Te", "Zn", "Te", "Zn", "Te", "Zn", "Te", "Te", "Cd", "Te", "Cd", "Te", "Cd", "Te", "Cd", "Zn", "Zn", "Te", "Zn", "Te", "Te", "Cd", "Te", "Te", "Te", "Zn", "Te", "Ti", "Ti", "Ti", "Ti", "Ti", "Ti", "Ti", "Ti", "Ti", "Si", "Si", "Si", "Si", "Si", "Si", "Si", "Si", "Si", "Si", "Si", "Si", "Si", "Si", "Si", "Si", "Si", "Ti", "Ti", "Ti", "Ti", "Ti", "Ti", "Ti", "Ti", "Ti", "Si", "Si", "Si", "Si", "Si", "Si", "Si", "Si", "Si", "Si", "Si", "Si", "Si", "Si", "Si", "Si", "Si", "Si", "Ti", "Ti", "Ti", "Ti", "Ti", "Ti", "Ti", "Ti", "Ti", "Si", "Si", "Si", "Si", "Si", "Si", "Si", "Si", "Si", "Si", "Si", "Si", "Si", "Si", "Si", "Si", "Si", "Si", "Ti", "Ti", "Ti", "Ti", "Ti", "Ti", "Ti", "Ti", "Ti", "Si", "Si", "Si", "Si", "Si", "Si", "Si", "Si", "Si", "Si", "Si", "Si", "Si", "Si", "Si", "Si", "Si", "Si"], "cartesian_positions_angstrom": [[-3.99, 3.502, -17.415], [-0.454, 2.747, -17.428], [0.007, 6.322, -17.398], [3.445, 5.634, -17.419], [-3.435, 7.036, -17.374], [-7.386, 4.203, -17.37], [-6.933, 7.772, -17.311], [-10.419, 8.426, -17.327], [-6.437, 11.286, -17.372], [1.491, 4.146, -16.843], [-5.418, 5.658, -16.725], [-1.458, 8.445, -16.718], [-8.904, 6.214, -16.549], [-4.917, 9.267, -16.582], [-8.454, 10.009, -16.552], [-12.43, 6.899, -16.59], [-1.987, 4.758, -16.61], [-2.478, 1.622, -16.528], [1.745, 5.987, -15.493], [-5.616, 3.876, -15.202], [-1.713, 6.64, -15.23], [-8.685, 8.116, -15.164], [1.124, 2.428, -15.224], [-5.068, 7.398, -15.123], [-9.131, 4.615, -14.612], [-0.256, 4.528, -14.73], [-8.22, 11.598, -14.555], [-0.828, 0.981, -14.639], [-6.687, 9.545, -14.603], [-3.134, 8.873, -14.582], [-3.653, 5.238, -14.668], [-10.669, 6.677, -14.607], [-7.104, 6.067, -14.584], [-10.292, 10.196, -14.593], [0.264, 8.078, -14.569], [-2.182, 3.206, -13.178], [1.57, 5.791, -12.929], [-6.191, 4.428, -12.713], [-8.516, 9.875, -12.512], [-8.762, 6.249, -12.412], [-1.77, 8.096, -12.3], [-10.739, 8.275, -12.296], [-6.508, 8.033, -12.26], [-8.947, 11.437, -10.177], [-4.508, 5.14, -10.225], [-8.935, 4.934, -10.063], [-0.036, 4.998, -9.959], [-2.312, 3.423, -10.02], [-6.608, 3.304, -9.875], [-6.778, 9.716, -9.797], [2.208, 3.404, -9.747], [-8.936, 6.357, -7.824], [-6.712, 7.816, -7.781], [-4.475, 6.347, -7.858], [-2.243, 7.837, -7.798], [-13.424, 6.402, -7.807], [-11.162, 7.806, -7.79], [0.007, 6.378, -7.779], [-2.249, 1.507, -7.914], [-8.936, 4.912, -5.585], [-6.702, 9.564, -5.585], [-4.468, 4.912, -5.585], [-6.702, 3.188, -5.585], [-8.936, 11.288, -5.585], [2.234, 3.188, -5.585], [0.0, 4.912, -5.585], [-2.234, 3.188, -5.585], [-8.936, 6.376, -3.351], [-6.702, 7.841, -3.351], [-4.468, 6.376, -3.351], [-2.234, 7.841, -3.351], [-13.403, 6.376, -3.351], [-11.169, 7.841, -3.351], [0.0, 6.376, -3.351], [-2.234, 1.464, -3.351], [-8.936, 4.912, -1.117], [-6.702, 9.564, -1.117], [-4.468, 4.912, -1.117], [-6.702, 3.188, -1.117], [-8.936, 11.288, -1.117], [2.234, 3.188, -1.117], [0.0, 4.912, -1.117], [-2.234, 3.188, -1.117], [-8.936, 6.376, 1.117], [-6.702, 7.841, 1.117], [-4.468, 6.376, 1.117], [-2.234, 7.841, 1.117], [-13.403, 6.376, 1.117], [-11.169, 7.841, 1.117], [0.0, 6.376, 1.117], [-2.234, 1.464, 1.117], [-8.936, 4.912, 3.351], [-6.702, 9.564, 3.351], [-4.468, 4.912, 3.351], [-6.702, 3.188, 3.351], [-8.936, 11.288, 3.351], [2.234, 3.188, 3.351], [0.0, 4.912, 3.351], [-2.234, 3.188, 3.351], [-8.936, 6.376, 5.585], [-6.702, 7.841, 5.585], [-4.468, 6.376, 5.585], [-2.234, 7.841, 5.585], [-13.403, 6.376, 5.585], [-11.169, 7.841, 5.585], [0.0, 6.376, 5.585], [-2.234, 1.464, 5.585], [-9.0, 4.787, 7.712], [-6.742, 9.378, 7.987], [-4.442, 4.846, 7.702], [-6.671, 3.159, 7.856], [-8.905, 11.213, 7.639], [2.146, 3.287, 7.725], [-0.005, 5.046, 7.896], [-2.135, 3.222, 7.815], [-9.047, 6.561, 9.62], [-13.29, 6.488, 9.737], [-11.238, 8.051, 10.17], [-5.17, 5.505, 10.223], [-1.833, 1.806, 10.349], [-6.754, 7.625, 10.328], [0.375, 4.288, 10.872], [-6.244, 3.201, 10.89], [-2.65, 6.075, 11.009], [-8.882, 10.719, 11.18], [0.455, 7.096, 11.353], [-9.505, 5.452, 11.995], [-11.04, 7.705, 13.206], [-1.141, 2.034, 13.264], [-0.655, 5.573, 13.239], [-7.564, 7.025, 13.277], [-4.639, 2.742, 13.258], [-3.54, 9.814, 13.263], [-4.07, 6.305, 13.283], [2.882, 4.867, 13.284], [-7.056, 10.541, 13.326], [0.864, 3.446, 13.606], [-2.608, 4.119, 13.739], [-13.01, 6.313, 13.765], [-5.542, 8.44, 13.804], [-6.11, 4.929, 13.82], [1.362, 6.977, 13.749], [-2.097, 7.689, 13.796], [-9.064, 9.071, 13.81], [-9.318, 7.169, 15.155], [-5.296, 10.326, 15.212], [0.623, 1.719, 15.305], [1.138, 5.174, 15.303], [-8.814, 10.887, 15.327], [-2.351, 5.906, 15.334], [-2.836, 2.367, 15.341], [-6.317, 3.097, 15.351], [-5.824, 6.675, 15.394], [-0.86, 3.804, 15.996], [-10.778, 9.44, 16.005], [-7.317, 8.773, 15.989], [3.119, 6.623, 16.0], [-0.347, 7.326, 15.991], [-4.345, 4.513, 16.0], [-11.328, 5.942, 16.031], [-3.843, 8.079, 16.009], [-7.767, 5.215, 16.03], [-11.036, 7.694, 17.96], [-7.066, 10.53, 17.958], [-7.57, 7.002, 17.958], [-1.105, 2.025, 17.962], [2.864, 4.854, 17.96], [-4.581, 2.735, 17.958], [-0.609, 5.565, 17.957], [-3.594, 9.832, 17.965], [-4.087, 6.286, 17.961], [-9.051, 9.103, 17.976], [-9.552, 5.576, 17.973], [-5.581, 8.421, 17.976], [0.883, 3.435, 17.981], [-13.024, 6.28, 17.993], [-2.594, 4.153, 17.976], [1.378, 6.978, 17.98], [-6.068, 4.862, 17.995], [-2.099, 7.698, 17.978], [-9.302, 7.345, 19.978], [-5.331, 10.179, 19.977], [-5.828, 6.64, 19.965], [0.626, 1.674, 19.974], [-8.806, 10.884, 19.975], [-2.844, 2.381, 19.963], [1.126, 5.211, 19.97], [-6.317, 3.086, 19.968], [-2.348, 5.921, 19.965], [-10.789, 9.468, 20.561], [-11.287, 5.926, 20.559], [-7.319, 8.763, 20.564], [-0.86, 3.796, 20.56], [3.112, 6.629, 20.564], [-4.334, 4.505, 20.552], [-0.36, 7.337, 20.557], [-7.813, 5.222, 20.554], [-3.841, 8.052, 20.549], [-11.039, 7.699, 22.139], [-7.069, 10.534, 22.145], [-7.566, 6.991, 22.141], [-1.106, 2.026, 22.138], [2.865, 4.86, 22.149], [-4.581, 2.734, 22.134], [-0.612, 5.565, 22.14], [-3.594, 9.824, 22.131], [-4.089, 6.279, 22.125], [0.88, 3.436, 22.731], [-13.021, 6.285, 22.739], [-9.055, 9.117, 22.734], [-2.596, 4.145, 22.72], [1.38, 6.978, 22.713], [-6.076, 4.864, 22.707], [-2.105, 7.697, 22.697], [-9.555, 5.584, 22.733], [-5.578, 8.405, 22.716], [0.628, 1.678, 24.752], [-8.798, 10.884, 24.739], [-9.299, 7.358, 24.739], [-2.838, 2.357, 24.706], [1.119, 5.217, 24.721], [-6.324, 3.087, 24.695], [-2.36, 5.936, 24.685], [-5.331, 10.179, 24.697], [-5.821, 6.628, 24.705], [-10.787, 9.471, 24.763], [-11.291, 5.945, 24.759], [-7.312, 8.765, 24.741], [-0.858, 3.783, 24.734], [3.11, 6.625, 24.755], [-4.341, 4.503, 24.713], [-0.366, 7.337, 24.71], [-7.81, 5.224, 24.723], [-3.837, 8.049, 24.723]]}}], "notes_on_the_results": {"notes": ["the search could add or remove atoms at the chemical potentials given, as if from a reservoir, and the interface energy includes what that gained; had the two crystals been their only source, with pure elements left over or the alloy's proportions shifted, the same cells would give 1.63 J/m², or less if those elements reacted in turn"]}, "run_times": ["structure search with the learned potential PET-MAD, 4 runs (221 to 257 atoms): 840 to 1,990 s each on 16 vCPUs (AMD EPYC, Intel Xeon).", "r²SCAN relaxation in our DFT code, 3 runs (234 to 257 atoms): 381 to 538 s each on 60 vCPUs (AMD EPYC, Intel Xeon).", "r²SCAN single point in our DFT code (257 atoms): 4,014 s on 60 vCPUs (AMD EPYC).", "r²SCAN single point in our DFT code, 2 runs (234 to 250 atoms): 217 to 722 s each on 60 vCPUs (AMD EPYC)."]}